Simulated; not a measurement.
{"formula": "Cr3N2", "space_group": "R-3c", "property": "electric field gradients and quadrupole couplings", "method": {"name": "r²SCAN", "program": "dft", "known_error": "In our tests on 74 crystals, none a known magnet or with a U, 83 quadrupole couplings lay typically 10% from the measured ones, but small ones can be far off, and in four salts with nearly degenerate d orbitals Fe's Mössbauer splittings were mostly 1.6 to 3 times too large."}, "notes": ["The gradients are for atoms at rest. Vzz is the tensor's principal value of largest size. A coupling is the size of eQVzz/h, for the isotope's tabulated quadrupole moment Q (Stone, IAEA, INDC(NDS)-0833, 2021).", "The remaining notes are on the crystal's structure and ground state.", "r²SCAN can give a metal moments that are too large, or that the real one lacks, and can choose the wrong order.", "r²SCAN puts the magnetic metals Cr, Fe and Co too low in energy beside many of their compounds, so this crystal's energy above the hull may be too high."], "caution": "Some of these results are doubtful; see the notes after them.", "structure": {"cell": {"a": 4.866, "c": 14.393}, "sites": [["Cr", "18e", 0.3239, 0, 0.25], ["N", "12c", 0, 0, 0.1588]], "relaxed_in": "r²SCAN", "starting_structure": "a calculated one from the Alexandria database"}, "values": {"sites": {"Cr": {"Vzz_1e21_V_per_m2": 2.2, "asymmetry": 0.84, "isotope": "53Cr", "quadrupole_coupling_size_MHz": 7.97, "highest_NQR_line_MHz": 4.43}, "N": {"Vzz_1e21_V_per_m2": -0.58, "asymmetry": 0.14, "Vzz_axis": "at 42° to its shortest bond (to Cr)", "isotope": "14N", "quadrupole_coupling_size_MHz": 0.286, "highest_NQR_line_MHz": 0.224}}}, "ground_state": {"method": "r²SCAN", "program": "dft", "energy_above_hull_meV_per_atom": 233, "magnetic_order": "ferrimagnetic", "kind_of_order_is_decided_in_this_method": false}, "notes_on_the_results": {"notes": ["Among the atoms of N, Vzz lies along 2 different directions.", "By Löwdin's projections, N's p orbital along the axis of Vzz holds 1.43 electrons, and the two across it 1.41 each on average. These counts move charge from anions to cations, so they compare only between sites with like neighbours, and to about 0.03 electron. In our tests an imbalance of under 0.2 electron followed the gradient poorly.", "At Cr, a coarser mesh of k-points may change the gradient by up to a quarter, or by 0.04 × 10²¹ V/m² where it is small.", "The gradients are those of the magnetic state, whose order, uneven filling of the orbitals or slight distortion can give a site a gradient or an asymmetry that the structure's symmetry forbids. Where it makes a site's atoms differ, the largest is given. Vzz runs from −1.77 to +2.20 at Cr. An NQR line leaves out the hyperfine field of that order, which would split it.", "Where the asymmetry is near 1, Vzz's sign and axis say little.", "The remaining notes are on the crystal's structure and ground state.", "Another structure of this formula, one from the Materials Project in space group I4/mmm, lies 149 meV per atom below the crystal.", "The magnetic order is undecided, since the lowest states are too close to rank with confidence.", "A non-collinear magnetic order, of which none was calculated, is likely to be lower.", "In its magnetic order, a distortion strains the crystal by up to 1.7% and shifts atoms by up to 0.04 Å, which is averaged out in the structure that is given."]}, "run_times": {"this_property": ["r²SCAN single point with electric field gradients, 2 runs (10 atoms, spin-polarised): 61 s (2,028 k-points) and 2.0 min (4,335 k-points) on 16 vCPUs (AMD EPYC).", "r²SCAN single point (10 atoms, 1,024 k-points, spin-polarised): 33 s on 16 vCPUs (Intel Xeon).", "Together these used 58 vCPU-minutes."]}}